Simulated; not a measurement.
{"formula": "ScTaO4", "space_group": "P2/c", "property": "point defect", "of": {"defect": "interstitial Sc"}, "method": {"name": "HSE06 supercell at one k-point, with the atoms relaxed from where r²SCAN left them after a search in PBEsol, and corrected for its size, with r²SCAN's changes of energy in a larger supercell of 240 atoms", "program": "VASP 6.6.1, with our DFT code for the band gap and the permittivities, and pydefect 0.10.1 for the correction", "known_error": "This sort of defect wasn't checked systematically, but donors' levels deeper than 0.1 eV were 0.3 eV from measured ones on average, and anion vacancies' 0.5 eV; those tests had no larger supercell and no relaxation in the hybrid."}, "notes": ["Charges from +3 to −1 were calculated, in a supercell of 96 atoms whose images lie 11.2 Å apart. There, at one mean-value k-point, away from Γ, VASP relaxed 27 defect structures with PBEsol, and then, with r²SCAN, the best at each charge that the defect held. A relaxation stops, often at its first step in the second functional, once it is predicted to gain under 4 meV more in the first or 8 meV in the second, and that gain is counted. One that runs out of steps may have up to 50 meV left. The size correction (after Kumagai and Oba) uses a static permittivity of 19 to 28 by axis.", "Where Sc has a partly filled d or f shell, its levels are less sure, since its starting structures and spins are r²SCAN's, and a hybrid too can misplace such a shell.", "Each charge's spin was chosen in PBEsol, at a k-point that splits degenerate levels, so a higher one may be the true one. Only its likeliest places were calculated, so a lower one may have been missed. Only the nearest neighbours are listed, so longer bonds may be left out.", "The remaining notes are on the crystal's structure and ground state.", "In a wide-gap oxide of Ti, V, Nb, Ta, Mo or W, the gap in r²SCAN is typically 0 to 15% below the measured edge of absorption, by our tests."], "caution": "Some of these results are doubtful; see the notes after them.", "values": {"host_band_gap_eV": 5.82, "stable_charges": [3, 2, 1, 0, -1], "transition_levels": [{"charges": "+3/+2", "above_valence_band_eV": 4.37, "below_conduction_band_eV": 1.45}, {"charges": "+2/+1", "above_valence_band_eV": 4.59, "below_conduction_band_eV": 1.23}, {"charges": "+1/0", "above_valence_band_eV": 4.76, "below_conduction_band_eV": 1.07}, {"charges": "0/-1", "above_valence_band_eV": 5.14, "below_conduction_band_eV": 0.68}], "capture_of_a_carrier": {"charge_before": 2, "captures": "hole", "zero_phonon_line_eV": 4.37, "relaxation_energy_eV": 0.69, "mean_phonon_energy_meV": 73, "huang_rhys_factor": 9.5, "classical_barrier_to_nonradiative_capture_eV": 4.87, "emission_peak_if_radiative_eV": 3.68, "emission_width_at_300_K_eV": 0.56}}, "structure": {"cell": {"a": 4.806, "b": 5.69, "c": 5.111, "beta": 91.41}, "sites": [["Sc", "2e", 0, 0.177, 0.25], ["Ta", "2f", 0.5, 0.6777, 0.25], ["O", "4g", 0.2358, 0.1159, 0.5944], ["O", "4g", 0.2824, 0.3932, 0.0646]], "relaxed_in": "r²SCAN", "starting_structure": "a calculated one from the Materials Project"}, "ground_state": {"method": "r²SCAN", "program": "our DFT code", "energy_above_hull_meV_per_atom": 0, "magnetic_order": "none"}, "notes_on_the_results": {"notes": ["VASP then relaxed the perfect cell and five of the defect's structures in HSE06, on the same lattice. The perfect cell's atoms moved by up to 0.01 Å, which gained 0.06 eV, and the defect's structures were given the same moves beforehand. The valence-band top is the perfect cell's highest level, moved by r²SCAN's step from its k-point to the true top. The gap of 5.82 eV is HSE06's by our DFT code on r²SCAN's structure, plus the 0.02 eV by which relaxing widened it at the cell's k-point. These values leave out spin–orbit coupling, which hardly changes the ground state's gap.", "With r²SCAN, VASP also relaxed the states that are stable or nearly so in a larger supercell, of 240 atoms whose images lie 15.4 Å apart, and corrected them likewise. That changed their energies by +0.12 eV at +3, +0.06 eV at +2, +0.01 eV at +1, −0.03 eV at 0 and −0.03 eV at −1. HSE06 wasn't run in that cell, and its energies at those charges are given the same changes.", "As the Fermi level rises through the gap, the defect's charge goes from +3 to +2, then +1, then 0, then −1. (+3/+2) lies 4.37 eV above the valence-band top and 1.45 eV below the conduction-band bottom. (+2/+1) lies 4.59 eV above the valence-band top and 1.23 eV below the conduction-band bottom. (+1/0) lies 4.76 eV above the valence-band top and 1.07 eV below the conduction-band bottom. (0/−1) lies 5.14 eV above the valence-band top and 0.68 eV below the conduction-band bottom.", "Counting from the valence-band top, the study from r²SCAN's energies, in HSE06's gap of 5.80 eV on r²SCAN's structure, has (+3/+2) at 4.18 eV; (+2/+1) at 4.51 eV; (+1/0) at 4.81 eV; (0/−1) at 5.05 eV.", "At a charge of +3, it has 6 O at 1.99 to 2.08 Å. At a charge of +2, with one unpaired electron and 47% of the atoms' spin on one Sc and one Ta, it has 6 O at 2.04 to 2.12 Å. At a charge of +1, it has 6 O at 2.04 to 2.13 Å. At a charge of 0, with one unpaired electron and 78% of the atoms' spin on three Ta, it has 6 O at 2.05 to 2.12 Å. At a charge of −1, it has 6 O at 2.04 to 2.21 Å.", "The defect's own relaxation in HSE06 gained 0.02 eV at +3, 0.02 eV at +2, 0.16 eV at +1, 0.22 eV at 0 and 0.07 eV at −1.", "At a charge of +2 the defect can capture a hole from the valence-band top, which frees 4.37 eV. The atoms then move, by 1.8 amu^½ Å in mass-weighted distance, and give 0.69 eV to phonons, so the emission peaks at 3.68 eV. Of that relaxation, 0.34 eV is the correction for the cell's size, mostly for the ions' polarisation beyond it. The motion and its forces are only those within the cell. By the forces that set off that motion, the phonons' mean energy is 73 meV, and so the Huang–Rhys factor is 9.5. That makes the band 0.53 eV wide at half its height in the cold, and 0.56 eV at 300 K. The two states' parabolas cross 4.9 eV up, which is the classical barrier to capture without light. Any error in HSE06's gap passes into these energies. Stiff modes rule the phonons' mean energy, so the Huang–Rhys factor is a lower bound. In our one test, HSE06 put the emission of C in GaN 0.6 eV too low.", "The charges +2 and +1 are stable by 0.11 eV at most, which is within this method's error, so they may not all be stable. In such a compound of Ta, HSE06's gap may be too wide as well as too narrow, and the levels' depths err with it.", "The remaining notes are on the crystal's structure and ground state.", "Learned potentials relaxed some other structures of this formula and put them higher, and DFT didn't calculate them, so one may still be lower."]}, "run_times": {"this_property": ["Our DFT code, r²SCAN single point (12 atoms, 72 k-points): 14 s on 4 vCPUs (AMD EPYC 7R43).", "Our DFT code, HSE06 single point with band energies (12 atoms, 40 k-points, bands at 13 k-points): 68 s on 16 vCPUs (AMD EPYC).", "Our DFT code, r²SCAN single point with band energies (12 atoms, 144 k-points, bands at 4 k-points): 10 s on 4 vCPUs (AMD EPYC).", "Our DFT code, r²SCAN DFPT Γ-point phonons, permittivity and Born charges with their ground state (12 atoms, 72 k-points, further k-points of its own for the field's response): 18 s on 16 vCPUs (AMD EPYC).", "pydefect, finite-size charge corrections, 38 runs: 1 to 5 s each on 4 vCPUs, summing to 89 s.", "Its runs, timed or not, include those on the perfect crystal, and the semilocal search for the defect's structures."]}}